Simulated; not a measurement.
{"formula": "Sb2Se3", "space_group": "Fdd2", "property": "second-order optical susceptibility", "method": {"name": "r²SCAN perturbation theory to third order, for the electrons at low frequency with the ions held, on the structure from r²SCAN+rVV10", "program": "The DFT code, with our own scripts for the figures over directions", "known_error": "The error of these figures isn't known, since our tests against measurement counted no such run."}, "notes": ["The response has local fields but no excitons, and keeps r²SCAN's own gap, which is about 0.7 eV on its k-mesh, though a mesh can miss the band edges.", "A direction in square brackets is a lattice vector's.", "If spin–orbit coupling, which this response leaves out, makes the real gap narrower than r²SCAN's is without it, the electrons' response is probably larger, and if it closes or inverts the gap these values don't hold.", "The remaining notes are on the crystal's structure and ground state.", "The ground state's two gaps alone don't show whether spin–orbit coupling has inverted the bands.", "With spin–orbit coupling a gap in r²SCAN+rVV10 is usually too narrow, unless the bands are inverted, so it needn't be nearer the real one than the gap without."], "caution": "Some of these results are doubtful; see the notes after them.", "values": {"powder_d_pm_per_V": null, "largest_d_with_pump_and_harmonic_polarised_alike_pm_per_V": null}, "structure": {"cell": {"a": 12.58, "b": 13.102, "c": 6.902}, "sites": [["Sb", "16b", 0.1213, 0.1967, 0], ["Se", "8a", 0, 0, 0.0743], ["Se", "16b", 0.0502, 0.1352, 0.6148]], "relaxed_in": "r²SCAN+rVV10", "starting_structure": "a calculated one from the Alexandria database"}, "ground_state": {"method": "r²SCAN+rVV10", "program": "dft", "energy_above_hull_meV_per_atom": 107, "magnetic_order": "none"}, "notes_on_the_results": {"notes": ["This run failed a check, so its figures are only in these notes, as calculated, and aren't given as values. In r²SCAN+rVV10 the gap is only 0.30 eV, just under our limit of 0.3 eV, below which a response of third order may be far off. In r²SCAN+rVV10 the least direct gap is only 0.30 eV, under our limit of 0.7 eV, below which a response of third order depends strongly on the gap, and may not be converged.", "d = χ⁽²⁾/2 in pm/V, with x, y and z along a, b and c: d₃₃ = −372, d₃₁ = −356, d₃₂ = +61.0, and symmetry gives the rest.", "Kurtz and Perry's root mean square over orientations, as for a powder, is 301 pm/V. With the pump and its harmonic polarised alike, d reaches 509 pm/V, along [102].", "The electrons' refractive index at low frequency is 4.788 for light polarised along a, 6.248 along b and 3.399 along c. Miller's ratio, the powder's d over the cube of the mean susceptibility of 23.5, is 0.023 pm/V. The run bounds its own numerical error at 6.85 pm/V in an entry of d.", "A vibration at Γ is imaginary, at 59i cm⁻¹, so in r²SCAN+rVV10 the crystal would distort, unless zero-point motion or heat holds it. The values are for the structure as it stands.", "The remaining notes are on the crystal's structure and ground state.", "The crystal lies 107 meV per atom above another structure of this formula, a measured one (COD 1537807) in space group Pnma, whose strongest bonds, judged by their lengths, form chains.", "In r²SCAN+rVV10, a gap as narrow as this crystal's is often half the real one, or less."]}, "run_times": {"this_property": ["r²SCAN DFPT Raman tensors and χ⁽²⁾ with their ground state (10 atoms, 4×4×4 k-mesh, 6×6×6 k-mesh for the density and further k-points of its own for the field's response): 30 min on 16 vCPUs (AMD EPYC)."]}}